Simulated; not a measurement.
{"formula": "SrSn(AsO4)2", "space_group": "C2/m", "property": "refractive index and optical absorption", "method": {"name": "r²SCAN by independent particles, moved to HSE06's gap, without excitons, local fields, phonons or spin–orbit coupling", "program": "dft", "known_error": "In our tests on 54 crystals with direct gaps over 1.2 eV, it missed the refractive index measured below the gap by 3% on average, while Abbe numbers were about a quarter too high, and absorption near the edge was often only half the measured."}, "notes": ["The remaining notes are on the crystal's structure and ground state.", "The gap in r²SCAN is typically 20 to 30% too narrow, by our tests."], "values": {"refractive_index_at_long_wavelengths": 1.73, "electronic_permittivity": 3.0, "refractive_index_at_589_nm": 1.76, "refractive_index_at_589_nm_by_polarisation": {"nearly perpendicular to the bc plane": 1.73, "along b": 1.74, "at 5° from c": 1.8}, "birefringence_at_long_wavelengths": 0.06, "birefringence_at_589_nm": 0.062, "abbe_number": 48, "onset_of_direct_absorption_at_1_per_μm_eV": 5.0, "onset_above_band_gap_eV": 0.37, "onset_of_direct_absorption_at_10_per_μm_eV": 6.11, "direct_absorption_at_589_nm_per_μm": 0, "efficiency_of_an_ideal_solar_cell_0.5_μm_thick_by_direct_absorption_percent": 0.0}, "structure": {"cell": {"a": 8.182, "b": 5.52, "c": 7.607, "beta": 93.35}, "sites": [["Sr", "2a", 0, 0, 0], ["Sn", "2c", 0, 0, 0.5], ["As", "4i", 0.3707, 0, 0.7181], ["O", "4i", 0.2455, 0, 0.5344], ["O", "4i", 0.2979, 0, 0.916], ["O", "8j", 0.0098, 0.2471, 0.296]], "relaxed_in": "r²SCAN", "starting_structure": "a calculated one, made by putting other elements into a structure from the Materials Project or the Crystallography Open Database and relaxing it with the learned potential PET-OMat"}, "ground_state": {"method": "r²SCAN", "program": "dft", "energy_above_hull_meV_per_atom": 15, "magnetic_order": "none"}, "notes_on_the_results": {"notes": ["Every transition is moved up by 1.16 eV, which makes the least direct gap 4.76 eV, as in HSE06. The band gap in HSE06 is 4.63 eV, and without phonons nothing is absorbed between the two.", "The transition across r²SCAN's least direct gap, at Γ, is weak: its Kane energy 2|p|²/m is 0.61 eV, as a mean over polarisations. The first transition at that point whose mean Kane energy is 1 eV or more lies 1.09 eV higher.", "Some polarisation reaches 1 per μm at 4.79 eV, and at 5.73 eV all of them do, a spread of 0.94 eV. The first polarisation lies along b and the last at 11° from c, 90° apart.", "Up to 12 eV, the mean ε₂, smoothed, has peaks of 1.9 at 7.3 eV, 2.0 at 8.1 eV, 2.6 at 8.9 eV and 3.5 at 11.5 eV.", "The onsets share the error of HSE06's gap. In our tests on crystals other than halides to which it gave 4 to 6 eV, HSE06 missed 14 measured band gaps by 0.4 eV on average, nearly always too narrow, and 28 edges of absorption by as much, either way."]}, "run_times": {"this_property": ["HSE06 single point with band energies (12 atoms, 36 k-points, bands at 4 k-points): 15 s on 16 vCPUs (AMD EPYC).", "r²SCAN single point with independent-particle optics, 2 runs (12 atoms, 96 k-points): 16 s (1 k-point for the optics, 27 empty bands) and 2.7 min (42 empty bands) on 4 vCPUs (AMD EPYC).", "Together these used 16 vCPU-minutes."]}}